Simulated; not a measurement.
{"formula": "MgTeO4", "space_group": "P2/c", "property": "infrared spectrum", "method": {"name": "r²SCAN, from the harmonic vibrations at Γ and the Born charges", "program": "dft", "known_error": "In our tests of r²SCAN on 200 measured infrared and Raman lines of 41 crystals, half of the frequencies were within 1.6% and nine in ten within 7%, soft ones worst, but no intensity was compared with a measurement."}, "notes": ["By symmetry, the optical modes are 8Ag + 10Bg, seen in Raman spectra alone; and 7Au + 8Bu, seen in infrared spectra alone.", "Only a few kinds of bond are examined in naming a mode's motion, so it may also stretch others.", "The lines are at their harmonic, transverse frequencies. Stability away from Γ wasn't calculated. Intensities are areas, averaged over directions and for a mole of the formula as it's written. A relative one has the largest as 100, and is null where symmetry forbids the line. Brackets give the direction of the field that is absorbed. Only the main shares of the kinetic energy are given.", "The values leave out spin–orbit coupling.", "The remaining notes are on the crystal's structure and ground state.", "The gap in r²SCAN is typically 20 to 30% too narrow, by our tests."], "values": {"infrared_active_lines": 15, "strongest_line_cm-1": 421, "its_intensity_km_per_mol": 693, "total_intensity_km_per_mol": 3856, "highest_polar_longitudinal_frequency_cm-1": 852, "lines": [{"frequency_cm-1": 165, "symmetry": "Bg", "relative_intensity": null, "raman_active": true, "kinetic_energy": "Te 73%, O 24%"}, {"frequency_cm-1": 197, "symmetry": "Ag", "relative_intensity": null, "raman_active": true, "kinetic_energy": "Te 63%, Mg 22%, O 15%"}, {"frequency_cm-1": 206, "symmetry": "Bu (⊥ b)", "relative_intensity": 4, "raman_active": false, "kinetic_energy": "O 83%, Mg 16%"}, {"frequency_cm-1": 209, "symmetry": "Bg", "relative_intensity": null, "raman_active": true, "kinetic_energy": "O 76%, Te 20%"}, {"frequency_cm-1": 235, "symmetry": "Bu (⊥ b)", "relative_intensity": 13, "raman_active": false, "kinetic_energy": "O 51%, Te 25%, Mg 24%"}, {"frequency_cm-1": 246, "symmetry": "Bg", "relative_intensity": null, "raman_active": true, "kinetic_energy": "Mg 84%"}, {"frequency_cm-1": 272, "symmetry": "Bu (⊥ b)", "relative_intensity": 49, "raman_active": false, "kinetic_energy": "O 56%, Mg 41%"}, {"frequency_cm-1": 273, "symmetry": "Bg", "relative_intensity": null, "raman_active": true, "kinetic_energy": "Te 66%, Mg 18%, O 16%"}, {"frequency_cm-1": 283, "symmetry": "Au (∥ b)", "relative_intensity": 42, "raman_active": false, "kinetic_energy": "Mg 81%"}, {"frequency_cm-1": 302, "symmetry": "Ag", "relative_intensity": null, "raman_active": true, "kinetic_energy": "O 54%, Mg 43%"}, {"frequency_cm-1": 318, "symmetry": "Au (∥ b)", "relative_intensity": 13, "raman_active": false, "kinetic_energy": "O 86%"}, {"frequency_cm-1": 326, "symmetry": "Bg", "relative_intensity": null, "raman_active": true, "kinetic_energy": "O 97%"}, {"frequency_cm-1": 331, "symmetry": "Ag", "relative_intensity": null, "raman_active": true, "kinetic_energy": "O 53%, Mg 24%, Te 23%"}, {"frequency_cm-1": 368, "symmetry": "Au (∥ b)", "relative_intensity": 22, "raman_active": false, "kinetic_energy": "O 89%"}, {"frequency_cm-1": 371, "symmetry": "Bu (⊥ b)", "relative_intensity": 57, "raman_active": false, "kinetic_energy": "Mg 41%, O 38%, Te 21%"}, {"frequency_cm-1": 395, "symmetry": "Ag", "relative_intensity": null, "raman_active": true, "kinetic_energy": "O 92%"}, {"frequency_cm-1": 421, "symmetry": "Bu (⊥ b)", "relative_intensity": 100, "raman_active": false, "kinetic_energy": "O 50%, Mg 50%"}, {"frequency_cm-1": 430, "symmetry": "Bg", "relative_intensity": null, "raman_active": true, "kinetic_energy": "Mg 77%, Te 20%"}, {"frequency_cm-1": 430, "symmetry": "Ag", "relative_intensity": null, "raman_active": true, "kinetic_energy": "O 97%"}, {"frequency_cm-1": 467, "symmetry": "Bg", "relative_intensity": null, "raman_active": true, "kinetic_energy": "O 83%"}, {"frequency_cm-1": 488, "symmetry": "Au (∥ b)", "relative_intensity": 27, "raman_active": false, "kinetic_energy": "O 95%"}, {"frequency_cm-1": 521, "symmetry": "Bg", "relative_intensity": null, "raman_active": true, "kinetic_energy": "O 99%", "motion": "stretches Te–O"}, {"frequency_cm-1": 536, "symmetry": "Bu (⊥ b)", "relative_intensity": 6, "raman_active": false, "kinetic_energy": "O 96%", "motion": "stretches Te–O"}, {"frequency_cm-1": 547, "symmetry": "Ag", "relative_intensity": null, "raman_active": true, "kinetic_energy": "O 97%", "motion": "stretches Te–O"}, {"frequency_cm-1": 561, "symmetry": "Bu (⊥ b)", "relative_intensity": 65, "raman_active": false, "kinetic_energy": "O 78%, Te 20%", "motion": "stretches Te–O"}, {"frequency_cm-1": 565, "symmetry": "Au (∥ b)", "relative_intensity": 20, "raman_active": false, "kinetic_energy": "O 92%", "motion": "stretches Te–O"}, {"frequency_cm-1": 618, "symmetry": "Au (∥ b)", "relative_intensity": 27, "raman_active": false, "kinetic_energy": "O 97%", "motion": "stretches Te–O"}, {"frequency_cm-1": 666, "symmetry": "Ag", "relative_intensity": null, "raman_active": true, "kinetic_energy": "O 99%", "motion": "stretches Te–O"}, {"frequency_cm-1": 689, "symmetry": "Bg", "relative_intensity": null, "raman_active": true, "kinetic_energy": "O 98%", "motion": "stretches Te–O"}, {"frequency_cm-1": 754, "symmetry": "Bu (⊥ b)", "relative_intensity": 78, "raman_active": false, "kinetic_energy": "O 89%", "motion": "stretches Te–O"}, {"frequency_cm-1": 773, "symmetry": "Au (∥ b)", "relative_intensity": 34, "raman_active": false, "kinetic_energy": "O 97%", "motion": "stretches Te–O"}, {"frequency_cm-1": 786, "symmetry": "Bg", "relative_intensity": null, "raman_active": true, "kinetic_energy": "O 91%", "motion": "stretches Te–O"}, {"frequency_cm-1": 820, "symmetry": "Ag", "relative_intensity": null, "raman_active": true, "kinetic_energy": "O 93%", "motion": "stretches Te–O"}]}, "structure": {"cell": {"a": 4.689, "b": 5.599, "c": 5.038, "beta": 93.11}, "sites": [["Mg", "2e", 0, 0.1525, 0.25], ["Te", "2f", 0.5, 0.6662, 0.25], ["O", "4g", 0.24, 0.1229, 0.5949], ["O", "4g", 0.2818, 0.395, 0.0665]], "relaxed_in": "r²SCAN", "starting_structure": "a calculated one from the Materials Project"}, "ground_state": {"method": "r²SCAN", "program": "dft", "energy_above_hull_meV_per_atom": 0, "magnetic_order": "none"}, "notes_on_the_results": {"notes": ["The Born charges, as means over directions and each element's atoms, are 2.40 for Mg, 4.82 for Te and −1.80 for O. A line's dipole needn't follow from the mean Born charges, since their principal values run from 3.75 to 5.84 for Te and from −2.62 to −1.15 for O."]}, "run_times": {"this_property": ["r²SCAN DFPT Γ-point phonons, permittivity and Born charges with their ground state (12 atoms, 108 k-points, further k-points of its own for the field's response): 76 s on 4 vCPUs (AMD EPYC)."]}}